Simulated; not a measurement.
{"material": "amorphous C₄₆Si₂₄H₁₉N₁₁ at 2.777 g/cm³", "nominal_atomic_percent": {"C": 46.0, "H": 19.0, "N": 11.0, "Si": 24.0}, "how_its_cells_were_made": "Learned potentials (NEPs) cooled 6 melts of about 113 atoms (starting temperature 4000 K) at 8.8 to 35 K/ps, at the stated density. Of several coolings of each, the amorphous one of lowest energy was annealed by the learned potential PET-MAD. The amorphous ones were 6 from NEP89. VASP, in r²SCAN+rVV10 without spin, then relaxed each glass's atoms at 0 K. Springs hindered gas molecules from forming while it was hot. The density is an input. So fast a quench leaves far more dangling bonds than a real film has, and the composition may really crystallise or unmix.", "cell": "Number 2 of 6. One cell's values scatter about the glass's.", "atoms_in_the_cell": {"C": 52, "H": 21, "N": 13, "Si": 27}, "structure": {"method": "A learned potential's quench, last relaxed in r²SCAN+rVV10 by our DFT code.", "cubic_cell_side_angstrom": 9.825, "positions_angstrom": {"C": [[0.42, 9.48, 8.59], [4.29, 5.07, 1.83], [8.15, 5.65, 0.76], [6.83, 4.25, 8.97], [0.83, 7.39, 0.82], [4.13, 3.7, 6.84], [2.66, 0.77, 0.23], [6.07, 1.69, 8.04], [1.14, 5.95, 4.16], [8.81, 3.99, 4.27], [5.61, 0.21, 8.13], [5.91, 4.42, 3.52], [3.84, 7.46, 3.33], [0.88, 5.92, 0.79], [6.71, 7.44, 0.79], [4.96, 6.65, 3.61], [1.93, 0.58, 4.83], [1.54, 0.5, 6.22], [5.77, 3.11, 3.04], [6.32, 8.5, 5.29], [9.54, 5.12, 1.06], [7.37, 8.99, 4.23], [7.11, 0.41, 3.73], [3.6, 3.48, 0.12], [1.49, 3.32, 8.78], [4.85, 6.79, 9.12], [1.95, 9.05, 4.03], [9.12, 2.44, 4.32], [8.23, 6.86, 2.95], [5.9, 8.59, 1.14], [1.86, 2.59, 2.74], [5.36, 1.41, 1.43], [2.34, 1.15, 7.26], [1.33, 3.68, 5.9], [2.13, 5.27, 0.71], [5.16, 5.44, 2.88], [5.27, 2.87, 1.76], [4.45, 3.82, 1.18], [8.06, 7.04, 1.39], [1.67, 5.24, 5.53], [3.09, 9.2, 9.58], [6.27, 6.63, 9.63], [7.3, 5.64, 9.22], [1.83, 7.91, 1.87], [4.41, 0.79, 2.5], [9.2, 7.98, 0.94], [8.66, 8.17, 3.69], [2.36, 4.04, 9.79], [1.58, 9.18, 2.53], [8.27, 2.54, 1.53], [3.08, 7.2, 2.06], [3.18, 5.83, 1.5]], "H": [[8.25, 3.52, 1.96], [4.52, 4.25, 7.7], [1.99, 5.98, 3.48], [6.03, 8.86, 2.19], [2.93, 1.02, 4.76], [9.14, 2.42, 0.88], [4.52, 9.54, 2.52], [7.39, 2.45, 0.92], [3.91, 2.63, 9.36], [6.36, 1.17, 1.86], [6.03, 3.92, 9.61], [7.46, 5.06, 1.37], [4.37, 5.8, 9.26], [7.68, 3.6, 9.15], [1.1, 3.0, 2.07], [2.68, 3.31, 2.75], [9.4, 4.38, 5.11], [7.27, 6.53, 3.34], [3.69, 4.32, 4.25], [6.53, 4.09, 7.93], [9.73, 4.1, 0.79]], "N": [[9.56, 5.49, 7.56], [7.15, 5.8, 5.99], [4.8, 1.13, 5.41], [4.41, 6.28, 6.13], [8.88, 2.62, 7.43], [3.83, 8.68, 6.8], [7.91, 7.95, 7.86], [7.82, 0.46, 9.57], [2.23, 6.89, 8.01], [3.41, 8.51, 4.14], [8.21, 0.39, 6.64], [0.31, 7.8, 6.19], [6.77, 2.89, 5.67]], "Si": [[2.61, 1.01, 2.0], [7.99, 6.24, 7.56], [3.77, 0.07, 8.0], [2.53, 2.95, 7.17], [3.88, 7.14, 7.5], [8.47, 1.37, 2.92], [9.46, 5.35, 3.12], [5.82, 6.74, 5.29], [5.38, 2.37, 6.54], [7.12, 4.39, 4.93], [8.25, 2.01, 5.88], [1.64, 8.17, 9.08], [1.03, 6.4, 6.88], [9.5, 9.25, 2.35], [5.56, 1.44, 3.88], [4.54, 9.22, 5.37], [3.51, 4.93, 5.57], [7.81, 1.53, 8.23], [1.13, 2.36, 4.45], [6.89, 9.06, 6.99], [4.21, 8.02, 0.6], [8.69, 8.84, 9.24], [6.07, 0.33, 0.07], [1.44, 1.32, 8.89], [0.21, 3.84, 7.52], [0.56, 7.76, 4.52], [0.09, 9.39, 6.83]]}}, "density": {"method": "It's an input.", "g_per_cm3": 2.78}, "pressure": {"method": "The static pressure at that density, in r²SCAN+rVV10 by our DFT code.", "known_error": "It was within 1.5 GPa of VASP's in 19 films. It depends on the quench, and isn't a prediction of a deposited film's stress.", "gpa": 6.1}, "thermal_conductivity": {"method": "Calculated by the harmonic theory of Allen and Feldman, in r²SCAN+rVV10 without spin, by our plane-wave PAW DFT code. That relaxed the cell's atoms again at its volume, to 0.003 eV/Å, and found its force constants by perturbation theory, at 500 eV and the k-point (¼, ¼, ¼). They were interpolated to 4×4×4 wavevectors. The long-ranged forces of the Born charges are left out in this cell, where the filled and empty levels at that k-point, which may be a defect's, lie within 0.5 eV, and the levels there are smeared by 0.05 eV. A mode's diffusivity sums its couplings to the others by the heat flux, and we gave that sum's delta function a Gaussian's standard deviation of 2.1 meV, which is four spacings of the lower half of the modes. The modes have Bose–Einstein statistics, and the structure is frozen at every temperature. Anharmonicity, the long free paths of sound waves, any electrons' heat and a film's interfaces are left out.", "known_error": "It failed its check, and can read far too low. For 17 films of silicon nitride, silicon and carbon at room temperature, it gave a median 0.7 of the measured value, and 0.4 to 1.0 for eight in ten. It told them apart no better than one constant does. Hydrogenated silicon came out at a third of the measured value, and a bulk diamond-like carbon at under a tenth. Three carbon films read 0.8 to 1.5 at room temperature, and 0.4 to 0.9 at 100 K.", "cautions": ["Some of these results are doubtful; see the notes after them."], "at_300_k_w_per_m_k": 1.27, "along_x_y_and_z_at_300_k_w_per_m_k": [1.36, 1.31, 1.15], "by_temperature_w_per_m_k": {"100 K": 0.464, "150 K": 0.758, "200 K": 0.984, "250 K": 1.15, "300 K": 1.27, "400 K": 1.44, "500 K": 1.53, "600 K": 1.6}, "notes_on_the_results": {"cautions": ["In this cell, halving or doubling the Gaussian changes the value at 300 K by 10%.", "In this cell, halving or doubling the Gaussian changes the value at 100 K by 26%."]}}, "run_times": ["r²SCAN+rVV10 relaxation, perturbation theory and Allen–Feldman sums in our DFT code (113 atoms): 446 s on 16 vCPUs (AMD EPYC)."]}